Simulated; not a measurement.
{"property": "core-level binding energies and their shifts (XPS)", "surface": "Ru(0001), with a quarter layer of O in hcp hollows (2×2)", "species": "AlMe3 (trimethylaluminium), adsorbed whole. Its Al is bonded to 1 O and 1 Ru of the surface; 2 of its C are each bonded to 1 Ru of the surface.", "structure_from": "r²SCAN+rVV10 in our DFT code relaxed it, after a search with a learned potential. It's the lowest structure found in which the adsorbate stays whole, but the search also met a lower product of a reaction. In that functional it lies at -1.83 eV from the clean slab and the free adsorbate.", "series": ["Core levels after adsorption of the methylaluminium chlorides on Ru(0001), with a quarter layer of O in hcp hollows (2×2), changing the number of Cl", "Core levels after adsorption of compounds of Al on Ru(0001), with a quarter layer of O in hcp hollows (2×2), changing the ligands", "Core levels after adsorption of the compounds MMe3 on Ru(0001), with a quarter layer of O in hcp hollows (2×2), changing the central atom M", "Core levels after adsorption of AlMe3 on metals with adsorbed O, changing the metal, with its usual cover of O", "Core levels after adsorption of AlMe3 on the metals, nitrides and oxides that meet in selective deposition, changing the surface", "Core levels after adsorption of AlMe3 on Ru(0001), changing how the surface is ended"], "slab": "The slab was cut from the bulk crystal, with 4 atomic layers. The lowest 2 are held at the bulk's places. Here its cell has 64 Ru, 4 O, Al, 3 C and 9 H in all, on 1.01 nm², which makes 0.99 of the added species per nm².", "definition": "A binding energy is the energy that takes one electron out of that atom's core shell, with the other electrons relaxed and the nuclei held, as in the main line of an X-ray photoelectron spectrum (XPS). It counts from the Fermi level. For a shift from a gas, the clean face's work function is added. A shift is this line less the other, so that a positive one is a higher binding energy. Its initial-state part is the change in the depth of the shell's Kohn–Sham level without a hole, and its final-state part is the rest, which is negative where the hole is better screened. Satellites, multiplets and vibrations are left out.", "method": "Plane-wave PAW DFT in VASP 6.6.1, in r²SCAN, RPBE and PBEsol, all on that one structure, with a cutoff of 450 eV, real-space projectors, Gaussian smearing of 0.15 eV, a shifted 3×3 mesh, and the Coulomb kernel cut off across the vacuum. The PAW files are Ru, O, Al_GW, C and H. Each energy is the difference of two self-consistent total energies, with and without the hole (ΔSCF). The hole is spherical and has no spin, and the rest of the core is frozen. The runs have no spin. The electron goes to the Fermi level. Our own classical correction, for a charge and its mirror image with the calculated dipole, takes out the repulsion of the hole's periodic images. Charges are Bader's, from critic2, and count the hole's own. They're only a rough guide to a shift, since a hole makes its atom's basin swell, and the border between two atoms of one element moves easily. So a species' gain of Bader electrons overstates what the hole draws from the slab, most of all where its atom is bonded to the surface. A bond here is a distance within about 0.4 Å of the sum of two covalent radii.", "scale": "The calculation gives only differences, so each functional is made to match one measured line of each element, which no shift depends on: Al 2p3/2 at 72.7 eV from the Fermi level in aluminium (as given by Preobrajenski et al., 2021); C 1s at 290.84 eV in CH4 gas (as given by Wang and Chong, 2025); Ru 3d5/2 at 280 eV from the Fermi level in ruthenium (as given by the X-Ray Data Booklet); O 1s at 539.9 eV in H2O gas (as given by Ozaki et al., 2016).", "known_errors": "Our lab check was on faces of metals, clean and with atoms or small molecules. r²SCAN missed 19 measured shifts of the substrate's own top atoms by 0.07 eV on average, or 20% of their mean size (RPBE by 0.06 eV and PBEsol by 0.06 eV), and by 0.1 at most, and had the right sign in 15 of the 15 of 0.2 eV or more. It missed 34 binding energies by 0.20 eV on average, or 0.05% (RPBE by 0.26 eV and PBEsol by 0.27 eV), and by 0.7 at most. In a change of those from one species or surface to another it missed by 0.29 eV, or 23% of the changes' mean size. That met our own marks. It had no case like this one, with such a species on this sort of substrate, so these values' errors may be larger. The scale of Al is set in a metallic crystal, and carries over to other materials less well. On such scales r²SCAN's binding energies of gases were off from measurements by -0.1 to +0.1 eV for Sn, -1.2 to -0.3 eV for Ti, -1.1 to -0.3 eV for Cr, +0.3 to +0.4 eV for Fe and +0.2 to +0.9 eV for Co (at most 0.3%), and no other element was tested. A distance between such a line and another element's has that error too, and shifts between like compounds should be surer. On the molecules by which we chose the PAW files, r²SCAN's shifts differed on average from those of all-electron PySCF, whose whole core relaxes, by 0.15 eV for Al (6%; 6 molecules; 0.09 eV in the final-state part alone), 0.05 eV for C (1%; 10 molecules; 0.03 eV in the final-state part alone), 0.34 eV for Ru (5%; 3 molecules; 0.07 eV in the final-state part alone) and 0.03 eV for O (2%; 8 molecules; 0.05 eV in the final-state part alone). In tests on Al, Cu or Ru, a line moved by 0.02 eV on average and 0.07 at most with the holes twice as far apart, at the same coverage (6 holes, in PBEsol); by 0.01 eV on average and 0.02 at most with a finer k-mesh (6 holes, in PBEsol); by 0.04 eV on average and 0.14 at most with a cutoff of 600 eV and exact projectors (6 holes, in r²SCAN). At the top of a tall species the holes' distance moved one by 0.11 eV. No thicker slab of a metal was tested. No shift of a surface species from a free molecule was checked against measurements, and such a one also has the error of the face's vacuum level. The lines are for this coverage, and include the field of the species in the other cells. In three PBEsol tests outside metals, a quarter of the coverage moved a line by 0.14 to 0.37 eV, or 14 to 27% of the species' change to the vacuum level. A line also depends on its structure: bonds 0.02 Å shorter moved one molecule's Hf 4f by 0.22 eV.", "doubts_on_the_structure": ["It counts as whole, but has 1 Al–C bond stretched by over 18%, and so has gone part of the way to a reaction."], "substrate": {"about": "Its own lines are of a hole in a supercell of 96 atoms of the bulk crystal, at the slab's calculated lattice. The scales' crystals have lattices of their own, so even a pure metal's line can differ a little from the one that sets its scale.", "binding_energy_eV": {"Ru 3d5/2": {"r²SCAN": 279.99, "RPBE": 280.0, "PBEsol": 279.99}}, "clean_face's_work_function_eV": {"r²SCAN": 5.21, "RPBE": 5.02, "PBEsol": 5.3}, "work_function_with_the_species_in_r²SCAN_eV": 4.57}, "lines": [{"line": "Al 2p3/2", "atom": "Al1", "which_is": "Al in AlMe3, bonded to 2 C, and to O and Ru of the surface", "atoms_like_it_with_itself": 1, "bond_lengths_ang": {"C": [1.95, 2.14], "surface O": [1.86], "surface Ru": [2.61]}, "height_over_the_clean_face's_outermost_heavy_atom_ang": 1.0, "binding_energy_eV": {"r²SCAN": 73.41, "RPBE": 73.41, "PBEsol": 73.31}, "shifts": [{"from": "free AlMe3's Al bonded to 3 C", "eV": {"r²SCAN": -0.72, "RPBE": -0.85, "PBEsol": -0.71}, "initial-state_part_in_r²SCAN_eV": 2.05, "final-state_part_in_r²SCAN_eV": -2.77}], "in_r²SCAN": {"bader_charge_without_and_with_the_hole_e": [2.29, 1.94], "species'_gain_of_bader_electrons_with_the_hole": 1.06, "correction_for_the_hole's_images_already_included_eV": -0.03}}, {"line": "C 1s", "atom": "C2", "which_is": "C in AlMe3, bonded to 3 H, and to Ru of the surface", "atoms_like_it_with_itself": 1, "bond_lengths_ang": {"H": [1.09, 1.09, 1.11], "surface Ru": [2.22]}, "height_over_the_clean_face's_outermost_heavy_atom_ang": 1.1, "binding_energy_eV": {"r²SCAN": 283.71, "RPBE": 283.78, "PBEsol": 283.81}, "shifts": [{"from": "free AlMe3's C bonded to 3 H and Al", "eV": {"r²SCAN": -0.53, "RPBE": -0.64, "PBEsol": -0.43}, "initial-state_part_in_r²SCAN_eV": 2.52, "final-state_part_in_r²SCAN_eV": -3.05}], "in_r²SCAN": {"bader_charge_without_and_with_the_hole_e": [-0.41, -1.2], "species'_gain_of_bader_electrons_with_the_hole": 0.62, "correction_for_the_hole's_images_already_included_eV": -0.03}}, {"line": "C 1s", "atom": "C3", "which_is": "C in AlMe3, bonded to 3 H and Al, and to Ru of the surface", "atoms_like_it_with_itself": 1, "bond_lengths_ang": {"H": [1.09, 1.09, 1.11], "Al": [2.14], "surface Ru": [2.29]}, "height_over_the_clean_face's_outermost_heavy_atom_ang": 1.1, "binding_energy_eV": {"r²SCAN": 283.49, "RPBE": 283.57, "PBEsol": 283.61}, "shifts": [{"from": "free AlMe3's C bonded to 3 H and Al", "eV": {"r²SCAN": -0.75, "RPBE": -0.84, "PBEsol": -0.63}, "initial-state_part_in_r²SCAN_eV": 2.18, "final-state_part_in_r²SCAN_eV": -2.93}], "in_r²SCAN": {"bader_charge_without_and_with_the_hole_e": [-0.54, -1.31], "species'_gain_of_bader_electrons_with_the_hole": 0.58, "correction_for_the_hole's_images_already_included_eV": -0.03}}, {"line": "C 1s", "atom": "C4", "which_is": "C in AlMe3, bonded to 3 H and Al", "atoms_like_it_with_itself": 1, "bond_lengths_ang": {"H": [1.09, 1.09, 1.09], "Al": [1.95]}, "height_over_the_clean_face's_outermost_heavy_atom_ang": 2.7, "binding_energy_eV": {"r²SCAN": 283.33, "RPBE": 283.46, "PBEsol": 283.44}, "shifts": [{"from": "free AlMe3's C bonded to 3 H and Al", "eV": {"r²SCAN": -0.91, "RPBE": -0.96, "PBEsol": -0.8}, "initial-state_part_in_r²SCAN_eV": 0.83, "final-state_part_in_r²SCAN_eV": -1.74}], "in_r²SCAN": {"bader_charge_without_and_with_the_hole_e": [-0.69, -1.34], "species'_gain_of_bader_electrons_with_the_hole": 0.46, "correction_for_the_hole's_images_already_included_eV": -0.22}}, {"line": "Ru 3d5/2", "atom": "Ru5", "which_is": "surface Ru bonded to 9 Ru, and to C and Al of the species", "atoms_like_it_with_itself": 1, "bond_lengths_ang": {"Ru": "2.65 to 2.75", "species C": [2.29], "species Al": [2.61]}, "height_over_the_clean_face's_outermost_heavy_atom_ang": -1.1, "binding_energy_eV": {"r²SCAN": 279.62, "RPBE": 279.65, "PBEsol": 279.66}, "shifts": [{"from": "the substrate's own line", "eV": {"r²SCAN": -0.37, "RPBE": -0.34, "PBEsol": -0.33}, "initial-state_part_in_r²SCAN_eV": -0.38, "final-state_part_in_r²SCAN_eV": 0.01}], "in_r²SCAN": {"bader_charge_without_and_with_the_hole_e": [-0.12, -0.38], "correction_for_the_hole's_images_already_included_eV": 0.0}}, {"line": "O 1s", "atom": "O6", "which_is": "surface O bonded to 3 Ru, and to Al of the species", "atoms_like_it_with_itself": 1, "bond_lengths_ang": {"Ru": [2.02, 2.06, 2.15], "species Al": [1.86]}, "height_over_the_clean_face's_outermost_heavy_atom_ang": 0.1, "binding_energy_eV": {"r²SCAN": 530.66, "RPBE": 530.73, "PBEsol": 530.97}, "in_r²SCAN": {"bader_charge_without_and_with_the_hole_e": [-1.14, -0.8], "correction_for_the_hole's_images_already_included_eV": 0.0}}, {"line": "Ru 3d5/2", "atom": "Ru7", "which_is": "surface Ru bonded to O and 9 Ru, and to C of the species", "atoms_like_it_with_itself": 1, "bond_lengths_ang": {"O": [2.15], "Ru": "2.55 to 2.93", "species C": [2.22]}, "height_over_the_clean_face's_outermost_heavy_atom_ang": -1.0, "binding_energy_eV": {"r²SCAN": 280.08, "RPBE": 280.07, "PBEsol": 280.07}, "shifts": [{"from": "the substrate's own line", "eV": {"r²SCAN": 0.09, "RPBE": 0.08, "PBEsol": 0.07}, "initial-state_part_in_r²SCAN_eV": 0.06, "final-state_part_in_r²SCAN_eV": 0.03}], "in_r²SCAN": {"bader_charge_without_and_with_the_hole_e": [0.18, -0.12], "correction_for_the_hole's_images_already_included_eV": 0.0}}], "agreement_of_the_functionals": {"shifts_whose_sign_they_agree_on": 5, "shifts_whose_sign_they_disagree_on": 0, "other_shifts_within_0.1_eV_of_zero_in_one_or_more": 1, "their_mean_span": "0.13 eV, or 23% of the shifts' mean size"}, "clean_face's_top_atoms'_binding_energies_in_r²SCAN_eV": ["O bonded to 3 Ru, 0.0 Å deep: 530.12", "Ru bonded to O and 9 Ru, 1.1 Å deep: 280.10", "Ru bonded to 9 Ru, 1.2 Å deep: 279.49", "Ru bonded to 12 Ru, 3.2 Å deep: 280.20"], "structure": {"about": "In Å, with z along the outward normal. The atoms with lines are numbered, and the rest of the species and the slab's nearest atoms follow.", "cell_ang": [[10.788, 0.0, 0.0], [-5.394, 9.343, 0.0], [0.0, 0.0, 22.0]], "atoms": ["Al1 0.00 0.00 0.00", "C2 1.57 1.78 0.13", "C3 -1.73 1.26 0.14", "C4 -0.17 -0.96 1.69", "Ru5 -1.29 0.92 -2.07", "O6 1.44 -0.79 -0.88", "Ru7 1.44 1.05 -1.97", "H -2.33 2.16 0.01", "H -1.02 1.61 0.92", "H -2.38 0.50 0.58", "H -1.07 -1.58 1.68", "H -0.24 -0.31 2.56", "H 0.68 -1.63 1.84", "H 2.63 2.00 0.26", "H 1.00 2.68 0.36", "H 1.40 1.08 0.98", "Ru 2.85 -1.46 -2.16", "Ru 0.01 -1.49 -2.19", "O -1.27 4.07 -1.02", "Ru -2.71 3.23 -2.16", "O -3.98 -0.65 -1.01", "Ru 2.71 3.26 -2.18", "Ru 0.14 3.26 -2.16", "Ru -2.63 1.70 -4.23", "Ru 0.10 1.69 -4.21", "Ru -1.27 -0.65 -4.23", "Ru 4.11 0.92 -2.24", "Ru 2.74 1.70 -4.24", "Ru -2.55 -1.47 -2.13", "Ru -3.99 1.01 -2.15", "O 4.13 4.04 -1.01", "Ru 1.42 -0.64 -4.28", "Ru 1.41 -3.74 -2.25"]}, "run_times": ["the ground state of a slab in VASP, in PBEsol and then RPBE and then r²SCAN (81 atoms): 1,536 s on 16 vCPUs (AMD EPYC).", "a core hole of a slab in VASP, in PBEsol and then RPBE and then r²SCAN, 7 runs (81 atoms): 1,307 to 2,383 s each on 16 vCPUs (AMD EPYC, Intel Xeon)."]}